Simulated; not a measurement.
{"formula": "Fe2(NH3)10OCl4·8NH3", "space_group": "P-1", "property": "magnetic ground state among collinear orders", "method": {"name": "r²SCAN+U+rVV10 (U = 2.5 eV on Fe)", "program": "dft", "known_error": "On oxides and halides with a U in our tests, it told rightly whether a magnet has a net moment or is an antiferromagnet in 158 of 184, missed measured ordered moments by 0.3 μB on average, and gave an order to 10 of 11 that really have none. Its competing phases and elements may have used any of our builds. Put on one zero, their energies agreed within 0.13 meV per atom in nine of ten, but about one magnetic run in fifty ended in another state."}, "notes": ["The moments are spins alone, and a site's is that within a sphere whose radius is about 0.4 of its atom's shortest bond.", "In our tests on oxides, the gap in r²SCAN with a U missed measured ones by 0.5 eV on average, and was about as often too wide as too narrow."], "caution": "Some of these results are doubtful; see the notes after them.", "structure": {"cell": {"a": 8.402, "b": 9.197, "c": 10.496, "alpha": 112.99, "beta": 105.94, "gamma": 93.1}, "sites": [["Fe", "2i", 0.1252, 0.1292, 0.9574], ["O", "1a", 0, 0, 0], ["N", "2i", 0.0171, 0.3374, 0.6353], ["N", "2i", 0.085, 0.8192, 0.1814], ["N", "2i", 0.1353, 0.3433, 0.1463], ["N", "2i", 0.1406, 0.9265, 0.7705], ["N", "2i", 0.2843, 0.2777, 0.8971], ["N", "2i", 0.3156, 0.6097, 0.5608], ["N", "2i", 0.3507, 0.9727, 0.5948], ["N", "2i", 0.3609, 0.0979, 0.0906], ["N", "2i", 0.4362, 0.5893, 0.2352], ["H", "2i", 0.0222, 0.38, 0.1332], ["H", "2i", 0.0212, 0.879, 0.6992], ["H", "2i", 0.0559, 0.7625, 0.242], ["H", "2i", 0.0869, 0.6407, 0.4281], ["H", "2i", 0.081, 0.2778, 0.5672], ["H", "2i", 0.0933, 0.446, 0.7025], ["H", "2i", 0.161, 0.9274, 0.2529], ["H", "2i", 0.154, 0.7546, 0.1208], ["H", "2i", 0.1545, 0.3104, 0.231], ["H", "2i", 0.179, 0.8412, 0.8054], ["H", "2i", 0.2172, 0.9449, 0.7145], ["H", "2i", 0.2306, 0.4391, 0.1792], ["H", "2i", 0.2541, 0.3872, 0.9096], ["H", "2i", 0.2749, 0.2177, 0.79], ["H", "2i", 0.2935, 0.8588, 0.521], ["H", "2i", 0.3028, 0.4878, 0.5125], ["H", "2i", 0.3121, 0.6373, 0.6637], ["H", "2i", 0.3295, 0.0441, 0.5404], ["H", "2i", 0.3543, 0.1352, 0.1942], ["H", "2i", 0.364, 0.978, 0.0543], ["H", "2i", 0.4092, 0.2988, 0.9546], ["H", "2i", 0.4181, 0.6599, 0.1802], ["H", "2i", 0.4345, 0.6543, 0.5715], ["H", "2i", 0.4708, 0.1569, 0.0965], ["H", "2i", 0.4899, 0.6627, 0.3433], ["H", "2i", 0.4759, 0.9692, 0.6202], ["H", "2i", 0.4746, 0.4742, 0.7952], ["Cl", "2i", 0.2803, 0.2005, 0.4049], ["Cl", "2i", 0.3012, 0.6799, 0.9281]], "relaxed_in": "r²SCAN+U+rVV10 (U = 2.5 eV on Fe)", "starting_structure": "a calculated one from the Materials Project"}, "values": {"magnetic_order": "antiferromagnetic", "kind_of_order_is_decided_in_this_method": true, "net_moment_μB_per_formula_unit": 0.0, "site_moments_μB": {"Fe": [3.74, -3.74]}, "list_of_orders": [{"order": "spins opposed in all of the Fe–Fe pairs at 3.67 Å, none at 6.79 Å, none at 7.00 Å and none at 8.52 Å", "energy_meV_per_magnetic_atom": -153}, {"order": "spins opposed in all of the Fe–Fe pairs at 3.67 Å, none at 6.79 Å, all at 7.00 Å and none at 8.52 Å", "energy_meV_per_magnetic_atom": -153}, {"order": "spins opposed in all of the Fe–Fe pairs at 3.67 Å, none at 6.79 Å, all at 7.00 Å and all at 8.52 Å", "energy_meV_per_magnetic_atom": -153}, {"order": "spins opposed in all of the Fe–Fe pairs at 3.67 Å, none at 6.79 Å, none at 7.00 Å and all at 8.52 Å", "energy_meV_per_magnetic_atom": -153}, {"order": "the ground state's order (spins opposed in all of the Fe–Fe pairs at 3.67 Å, all at 6.79 Å, all at 7.00 Å and all at 8.52 Å)", "energy_meV_per_magnetic_atom": -153}, {"order": "parallel spins", "energy_meV_per_magnetic_atom": 0}]}, "ground_state": {"method": "r²SCAN+U+rVV10", "program": "dft", "energy_above_hull_meV_per_atom": 0}, "notes_on_the_results": {"notes": ["By their coarse meshes of k-points, the list's energies can be several meV off.", "Some of its opposed spins lie within one molecule or ion, so they may only be paired there, with no long-range order.", "The lowest calculated mixture of competing phases rests on the fitted energy of Fe, with which that metal's compounds are usually off by 0.1 eV for each of its atoms, and seldom by over 0.3. Alloys and other metal-rich compounds of Fe are left out in r²SCAN+U+rVV10, and one of them might lower the mixture.", "Spins are opposed in all of the Fe–Fe pairs at 3.61 Å. The spins form alternating (0 1 −1) layers, 2.8 to 5.3 Å apart. The pairs that O bridges at over 140° are Fe–O–Fe at 3.61 Å (180°), all opposed.", "This is the lowest state found from 22 collinear starts. The list's distances and energies, per Fe, are from rougher runs with fewer k-points, on the structure relaxed from parallel spins. With the two compared states relaxed and with the full k-points, this state lies 163 meV per Fe below parallel spins. The list leaves out further states, from −153 up."]}}